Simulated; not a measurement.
{"formula": "Ca2RhO4", "space_group": "Pbam", "property": "magnetic moments under pressure", "method": {"name": "r²SCAN, from cells of slightly less and more volume with the shape and atoms relaxed, at 0 K", "program": "dft", "known_error": "In our tests of r²SCAN on three strongly magnetic metals, the net moment's fall with pressure was within 12% of the measured one in two of them, but three times too small in YFe₂, and in 29 crystals whose d ln m/d ln V was 1 or more, another meta-GGA found no magnetic order in half, and typically differed by a factor of two in the rest."}, "notes": ["The remaining notes are on the crystal's structure and ground state.", "Without a U, r²SCAN can turn an insulating oxide or halide with moments into a metal.", "r²SCAN can give a metal moments that are too large, or that the real one lacks, and can choose the wrong order."], "caution": "Some of these results are doubtful; see the notes after them.", "structure": {"cell": {"a": 5.701, "b": 9.389, "c": 3.206}, "sites": [["Ca", "4g", 0.0829, 0.3172, 0], ["Rh", "2b", 0, 0, 0.5], ["O", "4g", 0.2124, 0.0475, 0], ["O", "4h", 0.1302, 0.8033, 0.5]], "relaxed_in": "r²SCAN", "starting_structure": "a calculated one from the Alexandria database"}, "values": {"log_moment_slope_with_log_volume": 0.04, "hydrostatic_bulk_modulus_GPa": 133}, "ground_state": {"method": "r²SCAN", "program": "dft", "energy_above_hull_meV_per_atom": 16, "magnetic_order": "ferromagnetic", "kind_of_order_is_decided_in_this_method": false}, "notes_on_the_results": {"notes": ["With 2% less and more volume (steps of 0.02 in ln V), and the shape and atoms relaxed, in the same magnetic order, the pressure changes by +2.80 and −2.52 GPa, which is a bulk modulus of 133 GPa. Each 1% of volume changes a by 0.37%, b by 0.39% and c by 0.24%.", "The integral of the spin density's size, which is 0.15 μB per atom, changes by −0.08% when squeezed and by +0.08% when stretched, so d ln m/d ln V is 0.04. The net moment doesn't change.", "Its elastic constants didn't settle whether the structure is mechanically stable, and these results are for it with its symmetry kept.", "The remaining notes are on the crystal's structure and ground state.", "The magnetic order is undecided, since the lowest states are too close to rank with confidence.", "The ground state leaves out spin–orbit coupling, which is strong on Rh, and can change or remove the moments, and with them the order and any gap."]}, "run_times": {"this_property": ["r²SCAN relaxation in a fixed cell, 6 runs (14 atoms, 528 k-points, spin-polarised): from 12 s (1 step) to 52 s (4 steps) on 16 vCPUs, summing to 3.0 min."]}}